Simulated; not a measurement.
{"formula": "Ca3Mg2Fe(CO3)6", "space_group": "P-1", "property": "dielectric response", "method": {"name": "r²SCAN+U (U = 2.5 eV on Fe) finite displacements for the vibrations and the Born charges, by forces and Berry phases, and HSE06 perturbation theory for the electronic permittivity, at 0 K, in its magnetic order", "program": "dft", "known_error": "In our tests of this method on magnetic insulators in which HSE06 gave a value, most of them with a U, the electronic permittivity was typically 5% from the measured one (12 crystals, whose mean errors reached 10%), and the static one typically 7% (15, many measured at room temperature, whose mean errors reached 21%)."}, "notes": ["Perturbation theory here doesn't take r²SCAN with spin, so the electronic permittivity is HSE06's, on the same structure.", "But for a few atoms, the crystal's cell is nearly 3 copies of a smaller one. The smaller cell's bands and phonon branches are folded into this one's zone, so a gap may be direct, or a state or mode lie at Γ, only by that folding.", "The indices and the reflectance, at normal incidence, hold well below the gap and above the vibrations, and the polarisability is by Clausius and Mossotti's relation. A single permittivity is a mean over directions, and the single index and the reflectance follow from the mean electronic permittivity. The principal indices are listed lowest first, and the birefringence is their spread.", "Tensors have x along a and y in the plane of a and b, and a Born tensor is that of the atom at its site's listed position, with a row for each direction of the field. An element's sites are numbered in the structure's order.", "The listed frequencies are harmonic, at Γ and transverse, with each degenerate set given once. Stability away from Γ wasn't calculated.", "The remaining notes are on the crystal's structure and ground state.", "In our tests on oxides, the gap in r²SCAN with a U missed measured ones by 0.5 eV on average, and was about as often too wide as too narrow.", "r²SCAN+U can choose the wrong magnetic order, or give one to a crystal that really has none."], "values": {"static_permittivity": 7.66, "electronic_permittivity": 2.67, "ionic_permittivity": 4.99, "refractive_index": 1.64, "principal_refractive_indices": [1.515, 1.691, 1.693], "birefringence": 0.178, "reflectance_below_the_gap": 0.058, "electronic_polarisability_Å3_per_formula_unit": 27.6, "static_permittivity_tensor": [[8.21, -0.05, -0.1], [-0.05, 6.68, 0.49], [-0.1, 0.49, 8.09]], "electronic_permittivity_tensor": [[2.86, 0, 0], [0, 2.33, 0.14], [0, 0.14, 2.83]], "born_charges_e": [{"site": "Ca1", "mean": 2.48, "tensor": [[2.46, 0.05, 0.18], [-0.05, 2.41, 0.02], [-0.2, -0.01, 2.57]]}, {"site": "Ca2", "mean": 2.46, "tensor": [[2.47, 0.04, 0.18], [-0.05, 2.49, -0.01], [-0.17, 0.01, 2.43]]}, {"site": "Mg", "mean": 2.28, "tensor": [[2.35, -0.06, -0.24], [0.06, 2.09, 0.09], [0.25, 0.09, 2.39]]}, {"site": "Fe", "mean": 2.35, "tensor": [[2.52, -0.2, -0.29], [-0.05, 2.23, 0.13], [0.14, 0.13, 2.29]]}, {"site": "C1", "mean": 2.25, "tensor": [[3.08, -0.05, -0.04], [0.01, 0.6, 0.7], [-0.03, 0.84, 3.07]]}, {"site": "C2", "mean": 2.24, "tensor": [[3.11, -0.01, -0.08], [0.03, 0.59, 0.67], [0.05, 0.68, 3.04]]}, {"site": "C3", "mean": 2.27, "tensor": [[3.37, 0.03, 0.13], [-0.1, 0.5, 0.66], [-0.03, 0.53, 2.93]]}, {"site": "O1", "mean": -1.54, "tensor": [[-1.4, 0.36, 0.4], [0.28, -0.95, -0.25], [0.43, -0.33, -2.27]]}, {"site": "O2", "mean": -1.6, "tensor": [[-2.67, 0.08, 0.14], [0.08, -1.05, -0.29], [0.14, -0.3, -1.09]]}, {"site": "O3", "mean": -1.54, "tensor": [[-1.62, -0.23, -0.5], [-0.27, -0.91, -0.22], [-0.57, -0.15, -2.09]]}, {"site": "O4", "mean": -1.56, "tensor": [[-1.61, -0.24, -0.51], [-0.27, -0.9, -0.21], [-0.59, -0.21, -2.18]]}, {"site": "O5", "mean": -1.53, "tensor": [[-2.44, -0.03, 0.14], [0, -0.98, -0.21], [0.13, -0.25, -1.16]]}, {"site": "O6", "mean": -1.54, "tensor": [[-1.45, 0.31, 0.45], [0.24, -0.95, -0.29], [0.42, -0.33, -2.23]]}, {"site": "O7", "mean": -1.54, "tensor": [[-1.51, 0.29, 0.46], [0.31, -0.94, -0.32], [0.46, -0.28, -2.16]]}, {"site": "O8", "mean": -1.54, "tensor": [[-2.45, -0.06, 0.15], [-0.01, -0.98, -0.21], [0.08, -0.23, -1.17]]}, {"site": "O9", "mean": -1.53, "tensor": [[-1.73, -0.34, -0.64], [-0.27, -0.92, -0.18], [-0.53, -0.12, -1.93]]}], "infrared_active_frequencies_cm-1": [73, 113, 128, 136, 144, 149, 152, 157, 181, 190, 207, 215, 224, 227, 238, 261, 268, 295, 299, 307, 311, 322, 338, 348, 356, 365, 373, 711, 713, 718, 724, 724, 728, 858, 863, 867, 1099, 1100, 1103, 1412, 1428, 1440, 1452, 1484, 1557], "permittivity_that_each_adds": [0.0, 0.0, 0.09, 0.29, 0.56, 0.76, 0.43, 0.14, 0.08, 0.02, 0.05, 0.02, 0.07, 0.0, 0.11, 0.15, 0.11, 0.03, 0.06, 0.05, 0.18, 0.23, 0.32, 0.08, 0.31, 0.2, 0.16, 0.0, 0.0, 0.0, 0.0, 0.0, 0.0, 0.02, 0.01, 0.0, 0.0, 0.0, 0.0, 0.18, 0.21, 0.03, 0.01, 0.0, 0.0], "other_optical_frequencies_cm-1": [74, 106, 132, 149, 157, 172, 180, 184, 202, 215, 221, 227, 244, 269, 280, 292, 302, 303, 310, 343, 354, 356, 364, 391, 706, 710, 716, 720, 721, 726, 859, 864, 870, 1098, 1101, 1103, 1415, 1442, 1449, 1458, 1493, 1553], "highest_polar_longitudinal_frequency_cm-1": 1587}, "structure": {"cell": {"a": 4.819, "b": 6.019, "c": 12.374, "alpha": 100.4, "beta": 89.61, "gamma": 113.69}, "sites": [["Ca", "1a", 0, 0, 0], ["Ca", "2i", 0.345, 0.6661, 0.6697], ["Mg", "2i", 0.3316, 0.6682, 0.166], ["Fe", "1b", 0, 0, 0.5], ["C", "2i", 0.0127, 0.0151, 0.7496], ["C", "2i", 0.3234, 0.6466, 0.9192], ["C", "2i", 0.3368, 0.6867, 0.4134], ["O", "2i", 0.0678, 0.9089, 0.6574], ["O", "2i", 0.0721, 0.691, 0.4225], ["O", "2i", 0.1254, 0.5664, 0.8367], ["O", "2i", 0.2113, 0.0989, 0.8322], ["O", "2i", 0.2457, 0.9711, 0.2393], ["O", "2i", 0.2648, 0.7439, 0.0129], ["O", "2i", 0.4063, 0.5995, 0.3198], ["O", "2i", 0.4155, 0.3617, 0.0932], ["O", "2i", 0.4756, 0.2383, 0.5014]], "relaxed_in": "r²SCAN+U (U = 2.5 eV on Fe)", "starting_structure": "a calculated one from the Materials Project"}, "ground_state": {"method": "r²SCAN+U", "program": "dft", "energy_above_hull_meV_per_atom": 0, "magnetic_order": "antiferromagnetic"}, "notes_on_the_results": {"notes": ["Of the 4.99 that the ions add to the mean permittivity, 0.76 comes from the vibration at 149 cm⁻¹ (kinetic energy 65% O and 23% Ca), 0.56 from that at 144 cm⁻¹ (59% O, 28% Ca and 10% Fe) and 0.43 from that at 152 cm⁻¹ (54% O and 38% Ca). The lowest vibration that adds 0.1 or more is at 136 cm⁻¹ (51% O, 29% Ca and 15% Fe), and adds 0.29. The polar vibrations' mean frequency, weighted by what each adds and taken over inverse squares, is 196 cm⁻¹.", "The lowest optical vibration's kinetic energy is 64% O, 11% Fe, 11% C and 11% Ca, and the highest one's 71% C and 29% O.", "The structure's symmetry forbids piezoelectricity.", "For comparison, the crystal was relaxed again and calculated wholly in PBEsol, with a U of 3.5 eV on Fe. Its volume there is 0.4% smaller. Its gap on the k-mesh is then 3.23 eV. That gives a mean electronic permittivity of 2.93 and a static one of 8.22, with the lowest vibration at 73 cm⁻¹. That relaxation, and any run in PBEsol with phonons or Berry phases, count in this record's times, but not in its values."]}, "run_times": {"this_property": ["r²SCAN+U finite-difference Γ-point phonons with their ground state (60 atoms, 18 k-points, spin-polarised): 50 min on 16 vCPUs (AMD EPYC).", "r²SCAN+U single point with Berry-phase polarisation, 91 runs (60 atoms, 24 k-points, spin-polarised): 39 s to 2.0 min each on 16 vCPUs (AMD EPYC), summing to 2.1 h.", "HSE06 single point (60 atoms, 6 k-points, spin-polarised): 27 min on 16 vCPUs (AMD EPYC).", "HSE06 DFPT permittivity and Born charges with their ground state (60 atoms, 6 k-points, further k-points of its own for the field's response, spin-polarised): 9.9 min on 32 vCPUs (AMD EPYC).", "PBEsol+U single point, 3 runs (60 atoms, spin-polarised): from 18 s (18 k-points) to 66 s (72 k-points) on 16 vCPUs (AMD EPYC), summing to 1.7 min.", "PBEsol+U search for the lowest filling of the orbitals (60 atoms, 6 k-points, spin-polarised, light settings): 81 s on 16 vCPUs (AMD EPYC).", "PBEsol+U relaxation (60 atoms, 18 k-points, spin-polarised, 6 steps): 33 s on 16 vCPUs (AMD EPYC).", "PBEsol+U single point with band energies, 2 runs (60 atoms, 72 k-points, spin-polarised): 57 s (bands at 31 k-points) and 78 s (bands at 52 k-points) on 16 vCPUs (AMD EPYC).", "PBEsol+U DFPT Γ-point phonons, permittivity and Born charges with their ground state (60 atoms, 18 k-points, spin-polarised): 9.2 h on 16 vCPUs (AMD EPYC).", "Together these used 208 vCPU-hours."]}}